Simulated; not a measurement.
{"material": "amorphous Zn₄₆In₃₅Sn₁₉ oxide", "nominal_atomic_percent": {"In": 14.8, "O": 57.72, "Sn": 8.03, "Zn": 19.45}, "how_its_cells_were_made": "The learned potential PET-MAD-S 1.6 cooled 6 melts of about 99 atoms (starting temperature 2700 to 3800 K) at 60 to 83 K/ps, with its pressure corrected to DFT's, to 45% of their starting temperature, and then to 300 K in a few ps. VASP, in r²SCAN+rVV10 without spin, then relaxed each glass's atoms and volume at 0 K. Springs kept the hot anions from pairing. So fast a quench leaves more disorder than a real glass has, and the composition may really crystallise or unmix.", "cell": "Number 2 of 6. One cell's values scatter about the glass's.", "atoms_in_the_cell": {"In": 16, "O": 60, "Sn": 8, "Zn": 20}, "structure": {"method": "A learned potential's quench, last relaxed in r²SCAN+rVV10 by our DFT code.", "cubic_cell_side_angstrom": 10.923, "positions_angstrom": {"In": [[4.09, 1.3, 2.38], [2.28, 0.08, 7.42], [7.32, 1.75, 1.91], [10.91, 2.96, 6.8], [4.38, 4.19, 0.8], [9.79, 2.92, 10.12], [3.66, 2.56, 8.41], [5.33, 7.79, 9.51], [0.62, 8.17, 9.12], [6.36, 0.21, 4.54], [0.27, 9.67, 5.69], [8.96, 7.63, 4.38], [2.13, 5.28, 9.18], [7.67, 2.61, 7.49], [2.23, 4.47, 3.24], [3.77, 10.45, 10.29]], "O": [[3.5, 8.11, 3.35], [5.69, 5.15, 3.43], [1.28, 8.31, 1.86], [2.93, 3.02, 1.93], [5.8, 2.0, 3.62], [2.83, 0.71, 3.99], [8.19, 3.61, 2.35], [8.77, 5.59, 3.76], [2.05, 5.86, 4.79], [2.05, 9.13, 10.4], [5.66, 0.01, 9.47], [3.69, 3.66, 4.74], [3.65, 4.57, 7.74], [0.48, 9.91, 7.86], [4.21, 1.01, 6.91], [8.45, 4.26, 9.02], [10.27, 4.99, 6.37], [10.28, 8.95, 0.02], [1.9, 2.2, 6.91], [6.66, 4.21, 6.25], [3.0, 3.58, 10.21], [5.27, 10.38, 2.77], [8.14, 1.89, 10.9], [6.55, 8.69, 7.76], [9.03, 9.51, 5.72], [8.69, 10.07, 8.77], [9.73, 7.33, 8.45], [0.47, 3.23, 3.71], [4.03, 9.2, 8.29], [5.83, 2.83, 8.64], [0.06, 0.76, 5.41], [0.07, 10.91, 2.5], [0.34, 5.81, 2.48], [8.07, 7.0, 6.15], [7.08, 0.72, 6.58], [6.38, 6.22, 8.62], [0.02, 3.37, 0.84], [6.2, 5.19, 0.61], [8.87, 5.92, 0.88], [0.13, 7.78, 4.9], [2.37, 9.5, 5.91], [6.97, 8.11, 10.83], [8.21, 0.58, 3.61], [4.53, 6.84, 5.91], [1.72, 6.94, 7.71], [6.66, 7.54, 2.91], [2.69, 0.94, 9.25], [0.23, 0.86, 10.56], [8.98, 2.79, 5.79], [0.39, 4.16, 8.78], [4.45, 8.73, 0.53], [9.37, 8.33, 2.52], [5.41, 2.15, 0.88], [9.65, 1.92, 8.23], [7.62, 10.4, 1.23], [2.68, 0.38, 1.02], [0.96, 6.62, 10.65], [3.27, 5.78, 1.8], [5.27, 9.76, 5.55], [3.66, 6.56, 10.04]], "Sn": [[6.19, 8.99, 1.61], [2.78, 7.42, 0.73], [10.46, 7.21, 1.2], [5.57, 10.48, 7.46], [7.28, 5.57, 2.28], [10.1, 4.18, 2.48], [0.9, 10.26, 0.81], [8.53, 8.59, 7.46]], "Zn": [[3.47, 5.18, 5.94], [7.53, 5.54, 10.15], [8.33, 9.52, 10.54], [5.68, 3.65, 4.64], [9.19, 10.25, 2.48], [0.69, 6.3, 6.12], [5.62, 4.65, 7.94], [9.04, 0.89, 5.35], [4.83, 6.85, 3.82], [10.27, 0.23, 8.93], [9.83, 5.41, 8.26], [1.73, 2.31, 0.31], [8.47, 4.73, 5.52], [3.24, 7.99, 6.88], [1.69, 7.5, 3.69], [3.21, 1.96, 5.41], [0.89, 1.29, 3.69], [6.41, 1.69, 10.12], [6.23, 6.94, 6.65], [3.65, 9.77, 4.32]]}}, "density": {"method": "The volume that VASP's r²SCAN+rVV10 gave after the learned potential's quench.", "known_error": "It was 4% from the measured density (root mean square) in 45 oxide glasses and dense films.", "g_per_cm3": 6.44}, "thermal_conductivity": {"method": "Calculated by the harmonic theory of Allen and Feldman, in r²SCAN+rVV10 without spin, by our plane-wave PAW DFT code. That relaxed the cell's atoms again at its volume, to 0.003 eV/Å, and found its force constants by perturbation theory, at 500 eV and Γ. They were interpolated to 4×4×4 wavevectors, with the long-ranged forces of the Born charges. A mode's diffusivity sums its couplings to the others by the heat flux, and we gave that sum's delta function a Gaussian's standard deviation of 0.96 meV, which is four spacings of the lower half of the modes. The modes have Bose–Einstein statistics, and the structure is frozen at every temperature. Anharmonicity, the long free paths of sound waves, any electrons' heat and a film's interfaces are left out.", "known_error": "It usually reads low, and it failed its check on films. For about 55 bulk oxide glasses at room temperature, it gave a median 0.8 of the measured value, and 0.65 to 1.1 for eight in ten. About a quarter of those were measured as diffusivities, which we multiplied by our own heat capacities. For 19 oxide and nitride films the median was 0.8 too, but that range was 0.5 to 1.6, and it predicted the changes between one laboratory's films no better than assuming none. In–Zn and In–Ga–Zn oxides read 0.45 to 0.75, and no oxide of Hf or Zr could be checked. Other temperatures are nearly unchecked, and the cold values can be much lower still, as Si₃N₄'s was at 100 K.", "at_300_k_w_per_m_k": 0.788, "along_x_y_and_z_at_300_k_w_per_m_k": [0.814, 0.822, 0.728], "by_temperature_w_per_m_k": {"100 K": 0.439, "150 K": 0.579, "200 K": 0.676, "250 K": 0.742, "300 K": 0.788, "400 K": 0.843, "500 K": 0.873, "600 K": 0.89}}, "dielectric_response": {"method": "Perturbation theory in r²SCAN+rVV10 by our DFT code, on a shifted 2×2×2 mesh, with the ions' part from the harmonic modes at Γ. One soft mode can dominate that part in a cell.", "known_error": "These weren't themselves checked against measurements. In 356 oxide cells both constants were a median 2% above those of a method in VASP, whose static constant erred by about 25% against measured oxides. That one was 1.6 to 1.8 times too high for five of nine films with much La or Zr, and only 0.4 to 0.6 of the four highest measured constants, those of Nb₂O₅, SrTa₂O₆, LaLuO₃ and a bismuth borate.", "electronic_dielectric_constant": 4.48, "static_dielectric_constant": 14.5, "mean_born_charges_e": {"In": 3.25, "O": -2.12, "Sn": 3.95, "Zn": 2.16}}, "run_times": ["r²SCAN+rVV10 relaxation, perturbation theory with a field and Allen–Feldman sums in our DFT code (104 atoms): 772 s on 16 vCPUs (AMD EPYC)."]}